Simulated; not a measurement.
{"material": "amorphous SiO₂/largely crystalline HfO₂ with an oxide layer of 50% Ag and 50% Sr, at 10.9×10¹⁴ cations/cm²", "family": "thinner and thicker dipole layers between amorphous silica and largely crystalline hafnia", "design": {"dopant": "Ag", "codopant": "Sr", "share": 50, "cations": 12}, "added_cations_1e14_per_cm2": {"Ag": 5.44, "Sr": 5.44}, "method": "Learned potentials made this structure. NEP89 quenched the two films, and PET-MAD relaxed them, and then, with every mass set to 25 u, melted the middle of the stack at 5000 K, held it at 3200 K for 4.5 ps, cooled it to 1400 K in 9 ps and then to 100 K, and relaxed it. r²SCAN at 500 eV (PAW, Γ point, dipole correction) then relaxed it for up to 12 steps, towards 0.12 eV/Å. Atoms tagged 0 stayed where the potentials put them, and those tagged 2 moved as one body. The undoped stacks' and crystalline oxides' values were calculated beforehand in the DFT code, with the same PAW files. A threshold shift is the vacuum step of a blank, which is the same stack with a layer of HfO₂, less this stack's. The blank's layer has as many cations as this one. What HSE06 adds to the blank is taken from a blank with eight. No cell was tested for whether bonds still join the silica to the hafnia.", "check_against_measurements": "At this dose the method failed its check. With La, Al and Y, mean shifts from the blank were 0.37 V off, where predicting no shift gives 0.29, though the three came out in the measured order. From the stack with no layer, which wasn't the check's zero, they were 0.20 V off. The measured values were interpolated or scaled from other doses, and the other elements and quantities are unchecked at this one. No measured shift was compared for Ag. Measured with Sr alone, in other stacks: the most negative of five caps of unknown dose (Kirsch et al., Applied Physics Letters, 2008), whose shifts were 0.25 to 0.6 V in size (Sivasubramani et al., VLSI Symposium 2007).", "limits": "There is no silicon channel, gate metal or fixed charge, and the layer was put at the interface by hand. The potentials have no explicit long-range electrostatics. PET-MAD's energies favour large dipoles more than r²SCAN's do, so it probably exaggerates differences between layers. The slab's free faces can set its gap. The melt's height is fixed by an assumed volume for each oxide, which the added thickness mostly repeats.", "note": "This is one small glass. Its step scatters from glass to glass by 0.6 to 1.2 V, depending on the layer, so only the mean of many is a prediction. A state's shares are as the DFT code divides it among the atoms, and another division would give other shares.", "zero_of_the_shifts": "The blank only adds HfO₂ to HfO₂, which should shift nothing, yet its vacuum step lies 0.41 ± 0.05 V from that of the stack with no layer, for an unknown cause. So the zero of these shifts is unsure by about that much, and those from the blank were mostly more negative than the measured ones.", "threshold_shift_of_all_cells_V": {"mean": -1.502, "standard_error": 0.084, "cells": 121, "mean_from_the_stack_with_no_layer": -1.075}, "r2SCAN": {"vacuum_step_hafnia_less_silica_eV": 1.065, "slab_gap_eV": 1.688, "highest_filled_state_shares": {"O": 0.51, "Si": 0.01, "Hf": 0.02, "Ag": 0.45, "Sr": 0.01}, "lowest_empty_state_shares": {"O": 0.59, "Si": 0.27, "Hf": 0.0, "Ag": 0.1, "Sr": 0.03}, "threshold_shift_V": -2.935, "largest_force_left_eV_per_angstrom": 0.894, "dopants": {"Ag": {"effective_coordination_number": 2.46, "oxygen_bond_angstrom": 2.172, "share_of_its_oxygens_on_Si": 0.62, "share_of_its_oxygens_on_Hf": 0.38}, "Sr": {"effective_coordination_number": 4.95, "oxygen_bond_angstrom": 2.517, "share_of_its_oxygens_on_Si": 0.58, "share_of_its_oxygens_on_Hf": 0.46}}, "Si_O_Si_bridges": 42, "oxygens_on_one_Si": 12, "O_O_bonds": 0}, "structure_from_the_learned_potentials": {"cell_angstrom": [10.5, 10.5, 30.0], "elements": "O Si Si O Si Si O O O O O O O O Si Si O Si O O Si O Si O O O O O O O O O Si Si Si Si O Si O O O O O O O O O Si Si Si O O Si O Si Si Si O O Si O Si O O O O O O O O Si O O O O Hf O Hf Hf O O Hf O O Hf O O O O O O O O O Hf O O O O Hf Hf O Hf Hf Hf O O Hf O Hf O O Hf Hf Hf O Hf O Hf Hf O Hf O O O O O O O O O O O O Hf O O Hf O O Hf Hf O O Ag Ag O Ag Sr Sr O Sr Ag Sr Sr O Ag O Sr O O Ag O O O", "tags": "001111010100100111101010100001111000001110011111100001000101111000001001212112212111211222221112121212211222212222211212111111122121111222211212111111111111111111111", "positions_angstrom": [[3.792, 8.636, 7.823], [7.759, 6.128, 6.09], [9.171, 1.143, 9.563], [7.585, 3.918, 14.683], [0.226, 8.729, 9.191], [3.126, 8.99, 10.668], [2.529, 9.743, 5.894], [4.098, 4.962, 9.997], [0.84, 8.974, 7.697], [9.79, 7.369, 9.214], [9.82, 1.981, 8.226], [0.315, 0.647, 6.206], [1.631, 8.418, 10.106], [5.934, 2.507, 5.8], [5.158, 8.145, 8.564], [3.846, 7.835, 13.561], [2.675, 10.291, 16.071], [3.17, 1.211, 9.226], [3.079, 8.682, 12.251], [5.305, 6.587, 8.182], [9.84, 6.81, 13.957], [7.894, 6.068, 7.701], [4.576, 4.933, 13.352], [7.062, 10.428, 5.754], [5.668, 2.768, 10.325], [6.581, 5.103, 5.642], [7.075, 1.338, 7.952], [5.059, 8.904, 5.517], [7.426, 7.683, 5.681], [4.57, 8.358, 10.095], [8.491, 6.097, 13.295], [7.539, 0.99, 10.109], [9.461, 3.781, 11.113], [0.003, 4.905, 6.229], [1.467, 10.311, 6.979], [2.9, 5.617, 6.023], [6.392, 8.9, 7.822], [5.436, 4.038, 6.107], [3.97, 3.776, 12.274], [3.871, 6.327, 12.812], [9.68, 2.208, 10.674], [0.161, 3.307, 6.076], [8.515, 2.015, 5.903], [8.202, 3.725, 12.149], [9.352, 8.282, 14.563], [9.902, 10.123, 9.619], [3.002, 2.601, 10.071], [2.555, 9.095, 17.141], [6.177, 1.594, 9.278], [7.073, 1.446, 6.333], [10.377, 5.223, 7.828], [4.625, 1.343, 8.531], [3.629, 8.592, 6.187], [8.972, 4.866, 9.941], [6.535, 8.962, 6.183], [9.963, 1.967, 6.606], [4.356, 5.309, 8.447], [0.423, 7.208, 12.851], [9.2, 5.596, 5.508], [4.232, 3.474, 10.712], [3.13, 0.069, 10.373], [7.608, 4.735, 13.316], [10.374, 5.823, 15.155], [1.372, 5.433, 5.555], [4.016, 4.548, 5.436], [2.956, 5.472, 7.649], [5.168, 4.098, 7.723], [2.117, 0.875, 8.052], [1.145, 8.264, 17.043], [3.246, 7.139, 5.615], [9.157, 5.873, 8.681], [5.2, 8.555, 13.96], [4.308, 7.479, 24.564], [0.725, 6.456, 20.642], [0.81, 10.293, 24.519], [6.029, 0.138, 20.459], [4.21, 9.182, 20.872], [0.81, 3.673, 23.029], [4.31, 8.925, 23.042], [6.107, 5.123, 12.871], [6.062, 5.088, 22.547], [2.539, 5.418, 20.45], [9.616, 9.312, 18.985], [6.059, 6.771, 18.856], [4.309, 3.672, 23.031], [9.371, 4.002, 18.757], [1.108, 3.439, 17.106], [6.061, 10.338, 22.557], [0.809, 5.039, 24.504], [7.807, 10.293, 24.518], [7.812, 5.04, 24.504], [2.56, 5.087, 22.548], [7.769, 3.935, 20.848], [2.796, 4.146, 18.95], [2.535, 0.183, 20.472], [7.807, 2.235, 24.56], [3.98, 8.287, 17.208], [7.807, 7.48, 24.563], [4.291, 1.25, 20.813], [6.058, 6.335, 24.134], [7.758, 8.049, 19.128], [4.307, 2.233, 24.562], [0.81, 8.927, 23.044], [0.878, 2.804, 19.055], [7.764, 2.558, 18.874], [2.56, 2.558, 22.747], [9.56, 7.812, 22.752], [7.809, 8.926, 23.043], [9.558, 10.339, 22.562], [6.133, 5.312, 20.39], [6.058, 7.812, 22.751], [2.558, 10.339, 22.56], [9.558, 6.334, 24.134], [9.558, 1.092, 24.143], [2.559, 6.335, 24.134], [0.847, 1.269, 20.714], [9.467, 5.3, 20.357], [0.809, 2.235, 24.559], [9.626, 0.189, 20.444], [6.058, 1.088, 24.141], [5.944, 9.281, 19.005], [0.725, 7.94, 19.229], [4.342, 6.408, 20.689], [2.62, 1.62, 18.922], [0.79, 3.962, 20.763], [7.813, 1.211, 20.423], [9.792, 1.482, 18.773], [9.558, 2.56, 22.748], [4.313, 10.291, 24.516], [2.442, 9.48, 18.786], [4.31, 5.039, 24.504], [7.814, 6.478, 20.617], [7.777, 9.222, 20.868], [0.868, 9.197, 20.883], [4.373, 7.873, 19.26], [9.56, 5.087, 22.547], [6.057, 2.56, 22.748], [7.808, 3.674, 23.03], [2.56, 7.813, 22.752], [4.426, 3.919, 20.945], [4.312, 2.72, 19.358], [2.559, 1.09, 24.142], [7.691, 8.689, 17.171], [0.809, 7.479, 24.563], [8.451, 1.745, 13.749], [7.254, 8.382, 14.186], [5.82, 1.421, 18.788], [8.889, 6.886, 16.581], [9.406, 10.419, 16.778], [1.752, 6.03, 11.442], [2.734, 7.712, 14.688], [2.263, 5.822, 16.301], [1.973, 1.735, 16.338], [5.706, 9.979, 16.69], [9.482, 3.628, 16.14], [10.343, 1.087, 14.688], [0.565, 2.603, 13.37], [2.527, 6.858, 18.938], [1.078, 9.378, 14.107], [7.847, 1.925, 17.012], [9.534, 6.788, 18.8], [5.925, 4.143, 16.44], [6.042, 3.966, 18.757], [4.246, 4.662, 14.879], [0.343, 4.178, 11.821]]}, "structure_after_r2SCAN": {"cell_angstrom": [10.5, 10.5, 30.0], "elements": "O Si Si O Si Si O O O O O O O O Si Si O Si O O Si O Si O O O O O O O O O Si Si Si Si O Si O O O O O O O O O Si Si Si O O Si O Si Si Si O O Si O Si O O O O O O O O Si O O O O Hf O Hf Hf O O Hf O O Hf O O O O O O O O O Hf O O O O Hf Hf O Hf Hf Hf O O Hf O Hf O O Hf Hf Hf O Hf O Hf Hf O Hf O O O O O O O O O O O O Hf O O Hf O O Hf Hf O O Ag Ag O Ag Sr Sr O Sr Ag Sr Sr O Ag O Sr O O Ag O O O", "tags": "001111010100100111101010100001111000001110011111100001000101111000001001212112212111211222221112121212211222212222211212111111122121111222211212111111111111111111111", "positions_angstrom": [[3.792, 8.636, 7.823], [7.759, 6.128, 6.09], [9.171, 1.141, 9.574], [7.529, 4.093, 14.445], [0.221, 8.727, 9.192], [3.104, 8.981, 10.649], [2.529, 9.743, 5.894], [4.092, 4.955, 9.987], [0.84, 8.974, 7.697], [9.776, 7.376, 9.177], [9.82, 1.981, 8.226], [0.315, 0.647, 6.206], [1.643, 8.41, 10.041], [5.934, 2.507, 5.8], [5.158, 8.145, 8.564], [3.533, 7.786, 13.566], [2.434, 10.597, 15.955], [3.169, 1.206, 9.224], [3.007, 8.676, 12.212], [5.305, 6.587, 8.182], [9.578, 6.995, 13.553], [7.894, 6.068, 7.701], [4.42, 4.905, 13.32], [7.062, 10.428, 5.754], [5.623, 2.742, 10.332], [6.581, 5.103, 5.642], [7.075, 1.338, 7.952], [5.059, 8.904, 5.517], [7.426, 7.683, 5.681], [4.57, 8.366, 10.086], [8.337, 6.144, 12.852], [7.537, 0.991, 10.096], [9.38, 3.757, 11.115], [0.003, 4.905, 6.229], [1.467, 10.311, 6.979], [2.9, 5.617, 6.023], [6.392, 8.9, 7.822], [5.436, 4.038, 6.107], [3.853, 3.734, 12.24], [3.629, 6.276, 12.841], [9.69, 2.205, 10.663], [0.161, 3.307, 6.076], [8.515, 2.015, 5.903], [7.977, 3.725, 11.916], [8.982, 8.505, 13.88], [9.899, 10.122, 9.607], [2.964, 2.611, 10.015], [2.098, 9.476, 17.066], [6.17, 1.588, 9.288], [7.073, 1.446, 6.333], [10.377, 5.223, 7.828], [4.625, 1.343, 8.531], [3.629, 8.592, 6.187], [9.001, 4.848, 9.898], [6.535, 8.962, 6.183], [9.963, 1.967, 6.606], [4.356, 5.309, 8.447], [0.258, 7.301, 12.511], [9.2, 5.596, 5.508], [4.188, 3.461, 10.698], [3.132, 0.063, 10.362], [7.458, 4.806, 13.037], [10.049, 6.278, 14.952], [1.372, 5.433, 5.555], [4.016, 4.548, 5.436], [2.956, 5.472, 7.649], [5.168, 4.098, 7.723], [2.117, 0.875, 8.052], [0.614, 8.821, 16.914], [3.246, 7.139, 5.615], [9.157, 5.873, 8.681], [4.872, 8.465, 14.086], [3.775, 7.924, 24.472], [0.196, 6.924, 20.593], [0.277, 10.738, 24.427], [5.499, 0.55, 20.344], [3.715, 9.641, 20.782], [0.277, 4.119, 22.937], [3.777, 9.37, 22.95], [5.906, 5.172, 12.736], [5.529, 5.534, 22.455], [2.011, 5.822, 20.352], [9.092, 9.754, 18.906], [5.52, 7.234, 18.771], [3.776, 4.118, 22.939], [8.949, 4.454, 18.799], [0.457, 3.672, 16.973], [5.529, 10.783, 22.465], [0.276, 5.484, 24.412], [7.274, 10.738, 24.426], [7.279, 5.485, 24.412], [2.027, 5.532, 22.456], [7.251, 4.391, 20.765], [2.254, 4.603, 18.76], [2.033, 0.629, 20.378], [7.274, 2.68, 24.468], [3.396, 8.473, 17.095], [7.274, 7.925, 24.47], [3.761, 1.698, 20.708], [5.526, 6.78, 24.042], [7.222, 8.47, 19.002], [3.774, 2.678, 24.47], [0.277, 9.372, 22.952], [0.328, 3.211, 19.001], [7.208, 3.084, 19.004], [2.027, 3.004, 22.655], [9.027, 8.257, 22.66], [7.276, 9.371, 22.951], [9.025, 10.784, 22.47], [5.578, 5.788, 20.311], [5.526, 8.257, 22.659], [2.026, 10.785, 22.468], [9.026, 6.779, 24.042], [9.025, 1.537, 24.051], [2.026, 6.78, 24.042], [0.319, 1.707, 20.592], [8.97, 5.793, 20.315], [0.276, 2.68, 24.466], [9.081, 0.614, 20.383], [5.526, 1.533, 24.049], [5.393, 9.735, 18.804], [0.188, 8.368, 19.157], [3.79, 6.877, 20.599], [2.09, 2.049, 18.814], [0.328, 4.406, 20.693], [7.289, 1.646, 20.467], [9.168, 1.938, 18.754], [9.025, 3.005, 22.656], [3.78, 10.736, 24.424], [2.06, 9.882, 18.685], [3.777, 5.484, 24.412], [7.3, 6.932, 20.489], [7.217, 9.64, 20.734], [0.366, 9.645, 20.771], [3.832, 8.323, 19.188], [9.027, 5.532, 22.454], [5.524, 3.005, 22.656], [7.275, 4.119, 22.937], [2.027, 8.258, 22.66], [3.791, 4.39, 20.844], [3.797, 3.171, 19.265], [2.026, 1.535, 24.05], [7.273, 9.091, 17.024], [0.276, 7.924, 24.471], [8.365, 2.185, 14.183], [6.908, 8.441, 13.841], [5.395, 1.931, 18.809], [8.771, 7.72, 16.241], [8.883, 11.004, 16.822], [1.616, 5.941, 11.375], [2.356, 7.742, 14.61], [1.982, 6.054, 16.448], [1.542, 2.032, 16.218], [5.155, 9.862, 16.253], [8.89, 4.595, 16.385], [9.988, 1.04, 14.638], [0.405, 2.679, 13.56], [1.952, 7.269, 18.848], [0.725, 9.489, 14.095], [7.312, 2.749, 17.008], [9.038, 7.217, 18.663], [5.538, 3.428, 16.001], [5.495, 4.442, 18.791], [4.09, 4.569, 14.831], [0.188, 4.19, 11.915]]}, "run_times": ["melt and quench of 2 cells with the learned potential PET-MAD, 64 runs (165 atoms): 2,866 to 7,043 s each on 4 vCPUs (AMD EPYC, Intel Xeon).", "r²SCAN relaxation, 124 runs (165 atoms): 115 to 1,288 s each on 16 vCPUs (AMD EPYC, Intel Xeon).", "HSE06 single point, 4 runs (165 atoms): 513 to 999 s each on 16 vCPUs (AMD EPYC, Intel Xeon)."]}